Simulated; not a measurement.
{"material": "amorphous SiO₂/largely crystalline HfO₂ with an oxide layer of 50% Dy and 50% Sm", "family": "dipole layers between amorphous silica and largely crystalline hafnia", "design": {"dopant": "Dy", "codopant": "Sm", "share": 50}, "added_cations_1e14_per_cm2": {"Dy": 3.63, "Sm": 3.63}, "method": "Learned potentials made this structure. NEP89 quenched the two films, and PET-MAD relaxed them, and then, with every mass set to 25 u, melted the middle of the stack at 5000 K, held it at 3200 K for 4.5 ps, cooled it to 1400 K in 9 ps and then to 100 K, and relaxed it. r²SCAN in our DFT code at 500 eV (PAW, Γ point, dipole correction) then relaxed it for up to 12 steps, towards 0.12 eV/Å. Atoms tagged 0 stayed where the potentials put them, and those tagged 2 moved as one body. The undoped stacks' and crystalline oxides' values were calculated beforehand in our DFT code, with the same PAW files. A threshold shift is the vacuum step of a blank, which is the same stack with a layer of HfO₂, less this stack's. The learned potential is poor for open 4f shells, so it melted Y in place of Dy, and only the DFT relaxation tells the two apart. There Dy is trivalent, with its 4f electrons held in the core, so their levels are left out of the gap. The learned potential is poor for open 4f shells, so it melted Y in place of Sm, and only the DFT relaxation tells the two apart. There Sm is trivalent, with its 4f electrons held in the core, so their levels are left out of the gap.", "check_against_measurements": "This method missed its check: for six elements, differences between mean shifts were 0.32 V off, where 0.25 was allowed and predicting no change gives 0.44. That supports a large change's direction, and not its size. The other quantities are unchecked. Measured with Dy alone, in other stacks: about −0.25 V from a 1 nm cap, of which an unknown share reached the interface (Van Elshocht et al., Journal of Vacuum Science and Technology B 27, 209, 2009). No measured shift was compared for Sm.", "limits": "There is no silicon channel, gate metal or fixed charge, and the layer was put at the interface by hand. The potentials have no explicit long-range electrostatics. PET-MAD's energies favour large dipoles more than r²SCAN's do, so it probably exaggerates differences between layers. The slab's free faces can set its gap. The melt's height is fixed by an assumed volume for each oxide, which the added thickness mostly repeats.", "note": "This is one small glass. Its step scatters from glass to glass by 0.6 to 1.2 V, depending on the layer, so only the mean of many is a prediction. A state's shares are as our DFT code divides it among the atoms, and another division would give other shares.", "caution": "Some of these results are doubtful; see the notes after them.", "zero_of_the_shifts": "The blank only adds HfO₂ to HfO₂, which should shift nothing, yet its vacuum step lies 0.26 ± 0.05 V from that of the stack with no layer, for an unknown cause. So the zero of these shifts is unsure by about that much, and those from the blank were mostly more negative than the measured ones.", "threshold_shift_of_all_cells_V": {"mean": -0.524, "standard_error": 0.077, "cells": 128, "mean_from_the_stack_with_no_layer": -0.259}, "r2SCAN": {"vacuum_step_hafnia_less_silica_eV": 0.062, "slab_gap_eV": 3.951, "highest_filled_state_shares": {"Si": 0.0, "O": 0.95, "Hf": 0.04, "Dy": 0.0, "Sm": 0.01}, "lowest_empty_state_shares": {"Si": 0.17, "O": 0.66, "Hf": 0.07, "Dy": 0.03, "Sm": 0.07}, "threshold_shift_V": -2.083, "largest_force_left_eV_per_angstrom": 1.504, "dopants": {"Dy": {"effective_coordination_number": 5.34, "oxygen_bond_angstrom": 2.278, "share_of_its_oxygens_on_Si": 0.4, "share_of_its_oxygens_on_Hf": 0.65}, "Sm": {"effective_coordination_number": 6.37, "oxygen_bond_angstrom": 2.369, "share_of_its_oxygens_on_Si": 0.56, "share_of_its_oxygens_on_Hf": 0.56}}, "Si_O_Si_bridges": 40, "oxygens_on_one_Si": 16, "O_O_bonds": 0}, "structure_from_the_learned_potentials": {"cell_angstrom": [10.5, 10.5, 29.0], "elements": "Si O O Si O O Si O O O O O O O O O O O Si Si O Si O O O O Si Si O O Si O O Si Si O Si O Si Si O O O O Si Si O O O O O O O Si Si O O O Si Si Si O O Si O O O Si O O O Si O Hf Hf O Hf O O O Hf O O Hf O O O O O O Hf Hf Hf O O O O Hf O Hf Hf O O Hf Hf O O Hf O Hf Hf O Hf O Hf O Hf O O O O O Hf O O Hf O O O Hf O O O O O O O O O O O Hf O Hf O Dy O Sm O O O O Dy O O O Dy O O Sm O Sm Dy Sm", "tags": "11011001011100100110111101100100010001010000011110010010001101101000101011122212211221222112121122221112122112222112111122112212112121122122111211111111111111111111", "positions_angstrom": [[4.722, 4.081, 13.817], [3.637, 6.904, 9.702], [6.627, 9.704, 5.497], [10.261, 1.424, 12.185], [8.812, 6.069, 11.894], [6.718, 4.893, 7.691], [4.509, 2.993, 8.404], [5.868, 2.987, 9.328], [7.6, 8.615, 7.789], [5.444, 9.502, 13.804], [4.934, 7.748, 11.822], [6.689, 10.098, 10.415], [5.556, 5.339, 5.354], [1.045, 4.351, 6.015], [4.095, 9.507, 9.851], [8.348, 3.036, 8.354], [1.243, 9.675, 5.628], [7.568, 4.96, 10.108], [2.327, 4.608, 12.18], [0.204, 8.68, 6.405], [7.032, 1.274, 14.375], [0.162, 8.964, 12.324], [4.848, 0.234, 16.209], [0.589, 8.544, 10.771], [4.457, 6.346, 7.474], [0.048, 2.449, 13.461], [4.727, 9.425, 15.245], [7.862, 9.688, 6.574], [9.864, 2.401, 6.318], [1.938, 3.834, 10.815], [4.021, 10.445, 8.514], [7.293, 3.114, 5.906], [2.915, 6.08, 5.381], [0.695, 3.258, 9.966], [3.371, 5.82, 8.536], [4.822, 3.277, 6.825], [7.117, 3.914, 8.935], [8.819, 9.025, 9.903], [1.555, 5.878, 6.27], [4.695, 8.017, 10.232], [3.652, 4.265, 8.954], [3.831, 10.454, 5.394], [1.917, 5.953, 7.852], [3.85, 1.557, 8.603], [6.113, 4.17, 6.352], [0.577, 3.748, 14.38], [6.238, 7.694, 9.708], [4.717, 5.701, 14.193], [3.448, 3.665, 12.91], [1.891, 1.73, 6.246], [5.171, 9.845, 7.532], [0.292, 1.881, 10.718], [8.015, 0.734, 7.063], [0.844, 2.901, 6.751], [9.112, 5.594, 10.386], [9.223, 9.119, 5.896], [2.683, 10.059, 7.678], [0.941, 3.118, 8.364], [10.18, 8.305, 9.433], [7.271, 8.977, 9.403], [2.395, 0.167, 6.192], [4.642, 3.235, 15.199], [9.091, 8.776, 12.795], [8.362, 2.306, 6.884], [1.618, 3.554, 15.537], [4.749, 7.971, 5.475], [0.517, 7.113, 6.013], [4.431, 6.442, 5.859], [9.731, 6.706, 9.375], [0.293, 8.938, 8.012], [10.01, 4.293, 10.266], [5.069, 9.499, 5.933], [7.804, 9.272, 17.873], [6.379, 2.244, 19.449], [6.538, 9.045, 19.486], [3.747, 9.13, 21.826], [4.864, 7.382, 22.115], [6.229, 0.379, 23.588], [2.508, 6.996, 16.491], [3.745, 5.635, 21.827], [4.862, 0.381, 22.113], [0.308, 3.838, 20.012], [7.577, 0.464, 19.789], [7.528, 9.124, 23.216], [3.747, 2.133, 21.825], [10.338, 7.483, 19.933], [8.997, 5.628, 21.827], [6.273, 2.125, 21.629], [8.672, 0.375, 23.638], [7.336, 6.578, 14.094], [8.943, 0.385, 18.328], [2.279, 9.129, 23.22], [1.045, 5.704, 19.488], [3.423, 3.883, 23.639], [5.175, 5.776, 17.608], [5.012, 2.237, 17.848], [8.672, 3.873, 23.637], [4.862, 3.884, 22.113], [8.677, 7.377, 23.644], [7.524, 2.124, 23.214], [6.135, 1.951, 16.063], [7.158, 3.714, 15.695], [5.174, 3.868, 20.043], [2.276, 2.131, 23.215], [1.491, 8.578, 16.152], [0.98, 3.881, 23.589], [8.999, 9.124, 21.826], [1.21, 9.17, 19.507], [2.351, 0.328, 19.795], [10.116, 7.376, 22.119], [10.112, 3.876, 22.114], [1.028, 9.12, 21.636], [7.527, 5.625, 23.216], [10.285, 0.349, 19.964], [3.748, 7.321, 18.185], [3.428, 7.383, 23.646], [3.82, 0.442, 18.345], [4.918, 9.075, 18.35], [5.054, 0.576, 19.935], [2.316, 7.481, 19.566], [6.275, 9.123, 21.632], [6.235, 7.377, 23.589], [6.26, 5.572, 19.471], [7.842, 6.07, 16.84], [6.23, 3.879, 23.587], [2.276, 5.632, 23.219], [10.096, 2.078, 17.978], [1.023, 2.125, 21.631], [7.485, 7.221, 19.468], [1.004, 2.01, 19.442], [6.274, 5.626, 21.631], [3.086, 9.21, 14.939], [1.025, 5.625, 21.633], [10.282, 5.54, 17.976], [0.038, 9.387, 17.797], [3.423, 0.382, 23.638], [8.996, 2.124, 21.823], [2.713, 5.2, 18.556], [0.985, 7.376, 23.594], [0.981, 0.381, 23.589], [2.443, 2.064, 18.029], [6.221, 6.213, 15.806], [4.98, 7.172, 19.968], [10.113, 0.375, 22.114], [10.227, 7.692, 15.805], [7.217, 10.19, 12.608], [5.238, 7.975, 15.886], [8.03, 3.068, 13.751], [1.038, 4.798, 13.202], [2.557, 9.305, 17.741], [7.53, 3.974, 19.048], [7.538, 1.702, 17.506], [9.578, 6.719, 14.036], [1.05, 8.033, 13.339], [6.123, 3.994, 12.923], [8.646, 1.389, 12.219], [3.227, 3.792, 17.034], [2.872, 6.061, 11.999], [9.639, 4.392, 14.848], [6.522, 6.11, 12.186], [0.518, 0.042, 12.523], [9.149, 7.467, 17.908], [8.885, 3.982, 17.289], [3.378, 7.521, 13.395]]}, "structure_after_r2SCAN": {"cell_angstrom": [10.5, 10.5, 29.0], "elements": "Si O O Si O O Si O O O O O O O O O O O Si Si O Si O O O O Si Si O O Si O O Si Si O Si O Si Si O O O O Si Si O O O O O O O Si Si O O O Si Si Si O O Si O O O Si O O O Si O Hf Hf O Hf O O O Hf O O Hf O O O O O O Hf Hf Hf O O O O Hf O Hf Hf O O Hf Hf O O Hf O Hf Hf O Hf O Hf O Hf O O O O O Hf O O Hf O O O Hf O O O O O O O O O O O Hf O Hf O Dy O Sm O O O O Dy O O O Dy O O Sm O Sm Dy Sm", "tags": "11011001011100100110111101100100010001010000011110010010001101101000101011122212211221222112121122221112122112222112111122112212112121122122111211111111111111111111", "positions_angstrom": [[4.911, 3.66, 13.584], [3.524, 6.963, 9.681], [6.627, 9.704, 5.497], [10.746, 1.41, 12.094], [9.0, 5.773, 11.961], [6.718, 4.893, 7.691], [4.509, 2.993, 8.404], [5.855, 3.025, 9.353], [7.6, 8.615, 7.789], [6.082, 9.52, 13.668], [4.724, 7.887, 11.877], [6.922, 10.143, 10.256], [5.556, 5.339, 5.354], [1.045, 4.351, 6.015], [4.07, 9.595, 9.876], [8.348, 3.036, 8.354], [1.243, 9.675, 5.628], [7.726, 4.971, 10.019], [2.845, 4.405, 11.974], [0.204, 8.68, 6.405], [7.597, 1.383, 14.042], [0.43, 8.946, 12.272], [5.273, 0.087, 15.896], [0.691, 8.654, 10.658], [4.457, 6.346, 7.474], [0.576, 2.605, 13.184], [5.053, 9.313, 14.866], [7.862, 9.688, 6.574], [9.864, 2.401, 6.318], [2.012, 4.033, 10.706], [4.021, 10.445, 8.514], [7.293, 3.114, 5.906], [2.915, 6.08, 5.381], [0.874, 3.204, 9.971], [3.371, 5.82, 8.536], [4.822, 3.277, 6.825], [7.117, 3.914, 8.935], [8.751, 8.453, 9.939], [1.555, 5.878, 6.27], [4.54, 8.095, 10.31], [3.652, 4.265, 8.954], [3.831, 10.454, 5.394], [1.917, 5.953, 7.852], [3.85, 1.557, 8.603], [6.113, 4.17, 6.352], [1.025, 3.896, 14.145], [6.095, 7.721, 9.755], [4.728, 5.096, 14.41], [3.612, 3.181, 12.691], [1.891, 1.73, 6.246], [5.171, 9.845, 7.532], [0.876, 1.768, 10.636], [8.015, 0.734, 7.063], [0.844, 2.901, 6.751], [9.321, 5.408, 10.445], [9.223, 9.119, 5.896], [2.683, 10.059, 7.678], [0.941, 3.118, 8.364], [10.259, 8.14, 9.434], [7.277, 8.858, 9.397], [2.395, 0.167, 6.192], [4.922, 2.636, 14.808], [9.355, 8.788, 12.686], [8.362, 2.306, 6.884], [1.974, 3.607, 15.358], [4.749, 7.971, 5.475], [0.517, 7.113, 6.013], [4.431, 6.442, 5.859], [10.114, 6.461, 9.472], [0.293, 8.938, 8.012], [10.034, 3.976, 10.376], [5.069, 9.499, 5.933], [8.095, 9.454, 17.433], [6.769, 2.337, 19.025], [6.878, 9.215, 19.057], [4.105, 9.189, 21.397], [5.222, 7.44, 21.686], [6.587, 0.437, 23.158], [2.635, 7.137, 15.912], [4.104, 5.694, 21.397], [5.22, 0.439, 21.683], [0.702, 3.906, 19.571], [7.981, 0.594, 19.388], [7.886, 9.183, 22.786], [4.105, 2.191, 21.395], [10.703, 7.54, 19.513], [9.355, 5.686, 21.397], [6.632, 2.183, 21.199], [9.03, 0.433, 23.208], [7.176, 6.636, 13.632], [9.34, 0.503, 17.921], [2.637, 9.187, 22.79], [1.404, 5.777, 19.037], [3.781, 3.941, 23.209], [5.566, 5.767, 17.248], [5.432, 2.219, 17.444], [9.03, 3.932, 23.207], [5.22, 3.942, 21.683], [9.035, 7.435, 23.214], [7.882, 2.182, 22.784], [6.536, 1.779, 15.664], [7.295, 3.845, 15.323], [5.51, 3.904, 19.604], [2.634, 2.19, 22.785], [1.725, 8.816, 15.683], [1.338, 3.94, 23.159], [9.357, 9.183, 21.397], [1.573, 9.25, 19.086], [2.744, 0.361, 19.391], [10.474, 7.435, 21.689], [10.47, 3.934, 21.684], [1.386, 9.178, 21.206], [7.885, 5.684, 22.786], [10.667, 0.439, 19.551], [4.08, 7.342, 17.687], [3.786, 7.442, 23.216], [4.19, 0.466, 17.929], [5.243, 9.068, 17.978], [5.471, 0.58, 19.497], [2.647, 7.56, 19.049], [6.633, 9.181, 21.202], [6.593, 7.435, 23.16], [6.558, 5.654, 19.116], [8.379, 6.206, 16.009], [6.588, 3.938, 23.158], [2.634, 5.69, 22.789], [10.512, 2.164, 17.556], [1.382, 2.183, 21.201], [7.739, 7.329, 18.992], [1.406, 2.083, 19.029], [6.633, 5.685, 21.201], [3.434, 9.261, 14.435], [1.383, 5.684, 21.204], [10.599, 5.589, 17.569], [0.387, 9.544, 17.405], [3.781, 0.441, 23.208], [9.354, 2.182, 21.394], [3.057, 5.338, 17.994], [1.343, 7.434, 23.164], [1.339, 0.439, 23.159], [2.877, 2.133, 17.674], [6.509, 5.904, 15.419], [5.209, 7.142, 19.534], [10.471, 0.434, 21.684], [10.413, 8.043, 15.421], [7.658, 10.257, 12.41], [5.269, 7.755, 15.457], [8.383, 3.291, 13.257], [1.766, 4.986, 13.104], [2.895, 9.404, 17.253], [7.867, 4.108, 18.571], [7.982, 1.85, 17.094], [9.406, 6.815, 14.016], [1.305, 7.93, 13.173], [6.223, 3.861, 12.619], [9.149, 1.431, 11.964], [3.729, 3.801, 16.651], [3.986, 5.516, 11.841], [10.044, 4.502, 14.516], [6.279, 6.059, 11.762], [0.864, -0.0, 12.584], [9.462, 7.58, 17.499], [9.282, 3.997, 16.88], [3.376, 7.0, 13.651]]}, "notes_on_the_results": {"known_limit": "Where our DFT code holds a lanthanide's 4f shell in the core, it uses pslibrary's PAW files with an added f projector. That projector was set by agreement with VASP, so a repeat in VASP isn't wholly independent. "}, "run_times": ["melt and quench of 2 cells with the learned potential PET-MAD, 64 runs (164 atoms): 3,714 to 6,602 s each on 4 vCPUs (AMD EPYC).", "r²SCAN relaxation in our DFT code, 128 runs (164 atoms): 125 to 1,239 s each on 16 vCPUs (AMD EPYC, Intel Xeon).", "HSE06 single point in our DFT code, 4 runs (164 atoms): 522 to 854 s each on 16 vCPUs (AMD EPYC, Intel Xeon)."]}